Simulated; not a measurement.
{"formula": "Na2Al2Sb3", "space_group": "P2_1/c", "property": "effective masses", "method": {"name": "r²SCAN+rVV10 without spin–orbit coupling or phonons, as the bare bands' conductivity masses, averaged over each edge's carriers at 300 K", "program": "The DFT code and BoltzTraP2 26.3.1", "known_error": "In our tests against HSE06 with spin–orbit coupling, r²SCAN's mean masses were 8% off for the electrons of 12 semiconductors and 13% off for the holes of nine, which were mostly too light."}, "notes": ["A carrier's mass is the harmonic mean over directions.", "The distance to the next band is the least at one k-point, among the states within 0.1 eV of the edge.", "Spin–orbit coupling on its heavy atoms can change the masses markedly.", "Coordinates of k are in the reciprocal axes of the conventional cell.", "The remaining notes are on the crystal's structure and ground state.", "Without spin–orbit coupling, a narrow gap in r²SCAN+rVV10 of a compound of Sb, Te, Hg or Tl can be too wide as well as too narrow.", "With spin–orbit coupling a gap in r²SCAN+rVV10 is usually too narrow, so it needn't be nearer the real one than the gap without."], "caution": "The crystal's structure or ground state is in some doubt; see the notes after the results.", "values": {"electron_mass_mₑ": 0.37, "electron_masses_by_direction_mₑ": {"along b": 0.16, "along a": 0.7, "along c": 1.6}, "electron_density_of_states_mass_mₑ": 0.78, "effective_density_of_conduction_states_at_300_K_per_cm3": 1.7e+19, "conduction_bottom_at": "zone-boundary point k = (0, 0.5, 0)", "distance_to_the_next_conduction_band_eV": 0.0, "hole_mass_mₑ": 1.1, "hole_masses_by_direction_mₑ": {"along c": 0.88, "along b": 0.99, "along a": 1.9}, "hole_density_of_states_mass_mₑ": 3.0, "effective_density_of_valence_states_at_300_K_per_cm3": 1.3e+20, "valence_top_at": "Γ", "distance_to_the_next_valence_band_eV": 0.0}, "structure": {"cell": {"a": 14.086, "b": 7.217, "c": 15.299, "beta": 90.36}, "sites": [["Na", "4e", 0.061, 0.059, 0.0994], ["Na", "4e", 0.1489, 0.5636, 0.0214], ["Na", "4e", 0.3646, 0.0464, 0.0121], ["Na", "4e", 0.4202, 0.5385, 0.1135], ["Al", "4e", 0.092, 0.7289, 0.262], ["Al", "4e", 0.1872, 0.2119, 0.3393], ["Al", "4e", 0.3115, 0.735, 0.3324], ["Al", "4e", 0.4056, 0.2093, 0.2715], ["Sb", "4e", 0.0214, 0.0266, 0.3436], ["Sb", "4e", 0.1621, 0.549, 0.4051], ["Sb", "4e", 0.2464, 0.227, 0.1732], ["Sb", "4e", 0.2501, 0.6744, 0.6693], ["Sb", "4e", 0.3428, 0.0476, 0.4194], ["Sb", "4e", 0.4714, 0.5326, 0.3321]], "relaxed_in": "r²SCAN+rVV10", "starting_structure": "a measured one from the Crystallography Open Database"}, "ground_state": {"method": "r²SCAN+rVV10", "program": "dft", "energy_above_hull_meV_per_atom": 1, "magnetic_order": "none"}, "notes_on_the_results": {"notes": ["Two bands meet at the conduction bottom, to within 5 meV.", "The remaining notes are on the crystal's structure and ground state.", "The ground state's band edges weren't searched for again with spin–orbit coupling, so its gap with that may be too wide."]}, "run_times": {"this_property": ["r²SCAN+rVV10 single point with band energies, 7 runs (56 atoms, 18 k-points): from 27 s (bands at 1 k-point) to 14 min (bands at 320 k-points) on 16 vCPUs (Intel Xeon), summing to 44 min.", "BoltzTraP2, band interpolation and Boltzmann transport (56 atoms, 12 bands, 607 irreducible k-points): 11 s on 4 vCPUs (AMD EPYC).", "Together these used 12 vCPU-hours."]}}